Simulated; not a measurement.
{"formula": "BaAg2SnSe4", "space_group": "I222", "property": "point defect", "of": {"defect": "N on Se's site"}, "method": {"name": "HSE06 supercell at one k-point, with the atoms held where r²SCAN+rVV10 left them after a search in PBEsol, and corrected for its size", "program": "VASP 6.6.1, with our DFT code for the band gap and the permittivities, and pydefect 0.10.1 for the correction"}, "notes": ["Charges from +1 to −1 were calculated, in a supercell of 48 atoms whose images lie 11.2 Å apart. There, at one mean-value k-point, away from Γ, VASP relaxed eight defect structures with PBEsol, and then, with r²SCAN+rVV10, the best at each charge that the defect held. A relaxation stops, often at its first step in the second functional, once it is predicted to gain under 4 meV more in the first or 8 meV in the second, and that gain is counted. One that runs out of steps may have up to 50 meV left. The size correction (after Kumagai and Oba) uses a static permittivity of 10.6 to 14.5 by axis.", "Only the nearest neighbours are listed, so longer bonds may be left out.", "A shallow level's depth isn't the hybrid's own, since the model takes its mass and permittivity from the study in r²SCAN.", "The remaining notes are on the crystal's structure and ground state.", "r²SCAN+rVV10 puts Cu's and Ag's filled d levels too high, so such a compound's gap is typically 0.6 to 1.1 eV too narrow, and can close."], "caution": "Some of these results are doubtful; see the notes after them.", "structure": {"cell": {"a": 7.14, "b": 7.463, "c": 8.339}, "sites": [["Ag", "4i", 0, 0, 0.3208], ["Ba", "2b", 0.5, 0, 0], ["Sn", "2d", 0, 0.5, 0], ["Se", "8k", 0.205, 0.3019, 0.1738]], "relaxed_in": "r²SCAN+rVV10", "starting_structure": "a measured one from the Crystallography Open Database"}, "values": {"host_band_gap_eV": 0.87, "stable_charges": [0, -1], "transition_levels": [{"charges": "0/-1", "above_valence_band_eV": 0.03, "below_conduction_band_eV": 0.83, "kind": "shallow acceptor"}]}, "ground_state": {"method": "r²SCAN+rVV10", "program": "our DFT code", "energy_above_hull_meV_per_atom": 0, "magnetic_order": "none"}, "notes_on_the_results": {"notes": ["VASP then ran HSE06 on two of the defect's structures and on the perfect cell, with the atoms held. Those are the states that were stable in r²SCAN or might become so, and the hybrid hasn't tested any other charge. The valence-band top is the perfect cell's highest level, moved by r²SCAN's step from its k-point to the true top, and the gap of 0.9 eV is HSE06's by our DFT code. These values leave out spin–orbit coupling, which hardly changes the ground state's gap.", "As the Fermi level rises through the gap, the defect's charge goes from 0 to −1. (0/−1) is shallow: no deeper state of its hole was found, and a hydrogen-like model with a calculated band mass of 0.36 free-electron masses binds it by roughly 0.032 eV. No positive state was found to be stable in the gap.", "Counting from the valence-band top, the study from r²SCAN+rVV10's energies, in the same gap, has (0/−1) shallow, about 0.032 eV from the valence-band top by a hydrogen-like model.", "At a charge of −1, it has 1 Sn at 2.02 Å, 2 Ag at 2.22 Å and 2 Ba at 2.88 to 3.29 Å, where Se had 1 Sn at 2.54 Å, 2 Ag at 2.57 to 2.95 Å and 2 Ba at 3.42 Å, and one Ag atom has moved 0.9 Å towards the defect's site.", "In HSE06 some of the charge is in a band at a charge of 0, so that state is left out.", "These further numbers aren't settled. A state at a charge of 0 isn't counted, since some of the charge is in a band. If it is counted, then by HSE06's own states, at 0 and −1, (0/−1) lies 0.19 eV inside the valence band. The energy of so spread a hole depends on the cell. At its one k-point, the perfect crystal's highest filled level lies 0.36 eV below the valence-band top, and the hole gains up to 0.10 eV by exchange with itself."], "on_the_method": {"known_error": "Only two deep acceptors' levels were checked, which were 0.06 and 0.13 eV deeper than measured."}}, "run_times": {"this_property": ["Our DFT code, r²SCAN single point, 2 runs (8 atoms): 7 s (45 k-points) and 13 s (192 k-points) on 4 vCPUs (AMD EPYC).", "Our DFT code, r²SCAN single point with band energies, 2 runs (8 atoms, 108 k-points): 13 s (bands at 8 k-points) and 33 s (bands at 95 k-points) on 4 vCPUs (AMD EPYC).", "Our DFT code, HSE06 single point with band energies (8 atoms, 4×4×4 k-mesh, bands at 2 k-points): 62 s on 16 vCPUs (AMD EPYC).", "Our DFT code, HSE06 single point (8 atoms, 4×4×4 k-mesh): 48 s on 16 vCPUs (AMD EPYC).", "Our DFT code, r²SCAN single point with band energies (8 atoms, 96 k-points, bands at 4 k-points): 14 s on 4 vCPUs (AMD EPYC).", "Our DFT code, r²SCAN DFPT Γ-point phonons, permittivity and Born charges with their ground state (8 atoms, 192 k-points, 8×8×8 k-mesh for the density and further k-points of its own for the field's response): 1.9 min on 16 vCPUs (AMD EPYC).", "pydefect, finite-size charge corrections, 8 runs: 3 s each on 4 vCPUs (AMD EPYC), summing to 24 s.", "Its runs, timed or not, include those on the perfect crystal, and the semilocal search for the defect's structures."]}}